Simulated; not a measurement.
{"formula": "Fe5Si3", "space_group": "P6_3/mcm", "property": "optical response and colour of a metal", "method": {"name": "r²SCAN", "program": "dft", "known_error": "In our tests on 21 metals, its reflectance near 633 nm missed the measured one by 4 percentage points in the median, but by 19 to 28 in copper, TiN and AuAl₂, and in an earlier test by 38 in VN."}, "notes": ["The spectrum is that of independent particles, without local fields or spin–orbit coupling. The free electrons' damping isn't calculated, but taken as 0.1 eV. The transitions between bands are smeared by 0.1 eV, and their lifetimes, which would smooth peaks and dips, are left out.", "A reflectance is a flat surface's at normal incidence, and the colour is that of its mirror reflection in daylight. They and ε are means over polarisations. The film is free-standing and has that mean ε, and the sunlight is AM1.5G. The sphere is far smaller than the wavelength, and a value for a range is a mean over photon energy.", "These are the figures of the magnetic order that is given, and can change much with that order. The plasma energy and colour can be far off if the moments are false. Its magnetic order, with its orbitals, has less symmetry than the structure, and so adds to any difference between polarisations. Domains, or warmth, would average that part out.", "The lowest plasmon is taken as the first energy at which ε₁ rises through zero with an ε₂ under 2, or under 5 if that zero is sharp. The strongest peak of energy loss can lie far higher. Over 8 eV ε₁ often grazes zero, so the plasmon can be many eV wide, and another zero could have counted. Its energy hasn't been tested against measurement.", "The remaining notes are on the crystal's structure and ground state.", "r²SCAN can give a metal moments that are too large, or that the real one lacks, and can choose the wrong order."], "caution": "The crystal's structure or ground state is in some doubt; see the notes after the results.", "values": {"unscreened_plasma_energy_of_free_electrons_eV": 1.64, "polarisation_of_plasmon_and_onset": "along c", "lowest_plasmon_eV": 20.21, "interband_onset_eV": null, "reflectance_percent": {"450 nm": 45, "550 nm": 49, "633 nm": 51, "650 nm": 51}, "permittivity_at_633_nm": {"ε1": 4.3, "ε2": 21}, "interband_ε2": {"0.5 eV": 57, "0.75 eV": 40, "1 eV": 28, "1.25 eV": 25, "1.5 eV": 22, "2 eV": 20, "3 eV": 13, "5 eV": 8.2}, "colour_CIELAB": {"L*": 76, "a*": 0, "b*": 4, "C*": 4}, "sunlight_absorbed_by_an_opaque_piece_percent": 48, "daylight_through_a_10_nm_film_percent": 25, "width_of_hyperbolic_range_eV": null, "absorption_of_a_small_sphere_in_water_um2_per_um3": {"400 to 700 nm": 14, "700 to 1350 nm": 5.2}, "mean_interband_ε2_from_800_to_2500_nm": 32}, "structure": {"cell": {"a": 6.72, "c": 4.67}, "sites": [["Fe", "4d", "1/3", "2/3", 0], ["Fe", "6g", 0.2345, 0, 0.25], ["Si", "6g", 0.6012, 0, 0.25]], "relaxed_in": "r²SCAN", "starting_structure": "a measured one from the Crystallography Open Database"}, "ground_state": {"method": "r²SCAN", "program": "dft", "energy_above_hull_meV_per_atom": null, "magnetic_order": "antiferromagnetic"}, "notes_on_the_results": {"notes": ["The DFT code found the electrons' ground state again for the spectrum, with its own PAW datasets, at the structure that an earlier build had relaxed. The spectrum's ε₁ includes, at each photon energy, the part from the empty bands above those that are summed, and from the atoms' cores where their datasets allow that.", "The free electrons' plasma energy is 1.64 eV (1.4 across c and 2.1 along c). The plasmon is given for light polarised along c, where the crystal conducts best. That polarisation's ε₁ first rises through zero at 0.68 eV, but with an ε₂ of 29 that is too damped to count as a plasmon. The lowest zero that is sharp, or has little loss, is the plasmon at 20.21 eV.", "For light polarised along c, the ε₂ of the transitions between bands is already over 1 at 0.3 eV, the lowest energy that is looked at, so no onset is given. A clear window, in which it stays under 1 just above the plasmon, is looked for only where the plasmon lies under 5 eV.", "At 633 nm, depending on the polarisation, it reflects 52% across c and 48% along c, a contrast of 4 points.", "The absorption of a small sphere of it in water has no strong, clear peak between 0.5 and 5 eV, but rises to 37 μm² per μm³ by 5 eV. The sphere's plasmon needs ε₁ near −3.5 and a small ε₂.", "From 0.3 eV, the lowest energy that is looked at, to 0.92 eV, ε₁ is negative for one polarisation and positive for another, and that is the widest of several such stretches. But to count as hyperbolic it has to be larger in size than ε₂ in both, and no such range is 0.05 eV wide. Within that stretch it comes nearest at 0.80 eV, where ε is −0.14 + 42i across c and 4.5 + 28i along c.", "The order of its spins splits polarisations that the structure makes alike, so its contrast between polarisations and any hyperbolic range may owe something to that order, and aren't given as values.", "ε₁ only grazes zero at the plasmon of 20.21 eV, so a small change in ε₁ would remove that crossing. At energies just above the plasmon it stays under 0.02, and it turns negative again at 20.59 eV. Its widest positive stretch after that is from 20.80 eV to the spectrum's end, at 24.00 eV.", "The remaining notes are on the crystal's structure and ground state.", "In its magnetic order, a distortion strains the crystal by up to 1.2% and shifts atoms by up to 0.09 Å, which is averaged out in the structure that is given."]}, "run_times": {"this_property": ["r²SCAN single point with independent-particle optics (32 atoms, 352 k-points, 221 empty bands, k·p interpolation between the k-points, spin-polarised): 21 min on 16 vCPUs (Intel Xeon)."]}}